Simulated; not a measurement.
{"formula": "SrTcO3", "space_group": "Imma", "property": "orbital make-up of the electronic states", "method": {"name": "r²SCAN, with Löwdin's projections of the states", "program": "our DFT code", "known_error": "In our tests on 61 crystals, our DFT code and VASP agreed within 0.05 eV on a centre and 1 point on a share nine times in ten, but another choice of orbitals often changes a share by 10 to 60% of itself, and typically moves a centre by 0.1 eV, or by 0.3 for an early metal's d and 0.7 for a metal's p."}, "notes": ["Our DFT code projects the states on free atoms' orbitals, made orthogonal by Löwdin's method, and our own script averages over energy, so counts and shares are approximate.", "A shell's centre is the mean energy of the middle 80% of its filled states, over all its element's atoms, and its marks are the means around their 10% and 90% points. Its count includes its share of the bonds, so a formally empty shell has one too.", "What a shell has below the lowest energy that is counted, as in the 2s bands of N, O and F, is left out, so its count can be short.", "Energies are from the valence-band top, and states are counted down to −12 eV. A shell may have gaps between its marks, so its centre is a mean and needn't be a level. Weight in a distant band can pull a mark far out, and the centre too.", "The shares of the highest filled and the lowest empty state are means over any states that are degenerate with them. Those within 0.3 eV can differ, since a flatter band nearby can outweigh that state.", "The rest of the states lies in shells that aren't named, such as most elements' outer s, or in no orbital, as between the atoms. Most metals' empty p shells aren't projected on, so their neighbours' counts and shares take in part of that weight.", "The empty d shell of Sr is projected on for the shares, and not for the counts.", "The d shell of Sr is wide enough to take in part of the neighbours' states, so its weight in the filled states can be too high.", "The remaining notes are on the crystal's structure and ground state.", "r²SCAN can choose the wrong magnetic order, or give one to a crystal that really has none."], "caution": "The crystal's structure or ground state is in some doubt; see the notes after the results.", "values": {"filled_shells": {"Tc 4d": {"electrons_per_atom": 4.8, "centre_eV": -3.9, "lower_mark_eV": -7.0, "upper_mark_eV": -0.4}, "O 2p": {"electrons_per_atom": 5.1, "centre_eV": -4.24, "lower_mark_eV": -6.6, "upper_mark_eV": -1.9}}, "shares_within_0.3_eV_of_the_valence_band_top_percent": {"Tc 4d": 55, "O 2p": 42, "Sr 4d": 2, "the rest": 1}, "shares_within_0.3_eV_of_the_conduction_band_bottom_percent": {"Tc 4d": 79, "O 2p": 12, "Sr 4d": 2, "the rest": 7}, "shares_of_the_highest_filled_state_percent": {"Tc 4d": 53, "O 2p": 44, "Sr 4d": 2, "the rest": 1}, "shares_of_the_lowest_empty_state_percent": {"Tc 4d": 82, "O 2p": 6, "Sr 4d": 1, "the rest": 11}}, "structure": {"cell": {"a": 5.577, "b": 7.88, "c": 5.632}, "sites": [["Sr", "4e", 0, 0.25, 0.497], ["Tc", "4a", 0, 0, 0], ["O", "4e", 0, 0.25, 0.9459], ["O", "8g", 0.25, 0.0284, 0.25]], "relaxed_in": "r²SCAN", "starting_structure": "a calculated one from the Materials Project"}, "ground_state": {"method": "r²SCAN", "program": "our DFT code", "energy_above_hull_meV_per_atom": 0, "magnetic_order": "antiferromagnetic"}, "notes_on_the_results": {"notes": ["The remaining notes are on the crystal's structure and ground state.", "Without a U, the gap in r²SCAN of a compound with moments on an open d shell can be several times too narrow."]}, "run_times": {"this_property": ["Our DFT code, r²SCAN single point with density of states, 2 runs (10 atoms, 6×6×6 k-mesh, 12×12×12 k-mesh for the density of states, spin-polarised): 40 to 45 s each on 16 vCPUs (AMD EPYC).", "Of these, the runs added for the analysis of the shells (methods run: r²SCAN) used 12 vCPU-minutes.", "Of these, the runs added for the analysis of the band edges (methods run: r²SCAN) used 11 vCPU-minutes.", "A calculation may also rest on runs that weren't added for it."]}}